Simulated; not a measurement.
{"formula": "KScO2", "space_group": "R-3m", "property": "band gap", "method": {"name": "HSE06, without phonons or spin–orbit coupling, but for the values that name the coupling", "program": "dft"}, "notes": ["Coordinates of k are in the reciprocal axes of the conventional cell."], "structure": {"cell": {"a": 3.213, "c": 18.314}, "sites": [["K", "3a", 0, 0, 0], ["Sc", "3b", 0, 0, 0.5], ["O", "6c", 0, 0, 0.226]], "relaxed_in": "r²SCAN", "starting_structure": "a calculated one from the Materials Project"}, "values": {"band_gap_eV": 5.36, "gap_type": "indirect", "valence_top_at": "Γ", "conduction_bottom_at": "zone-boundary point k = (0, 0.5, 1)", "least_direct_gap_eV": 5.89, "least_direct_gap_at": "zone-boundary point k = (0, 0.5, 1)", "band_gap_with_spin_orbit_eV": 5.35}, "ground_state": {"method": "r²SCAN", "program": "dft", "energy_above_hull_meV_per_atom": 0, "band_gap_eV": 4.18, "magnetic_order": "none"}, "notes_on_the_results": {"notes": ["The gap with spin–orbit coupling is HSE06's, less the 0.01 eV that the coupling takes from the gap in r²SCAN on this structure."], "on_the_method": {"known_error": "In our tests on crystals other than halides to which it gave 4 to 6 eV, HSE06 missed 14 measured band gaps by 0.4 eV on average, nearly always too narrow, and 28 edges of absorption by as much, either way."}}, "run_times": {"this_property": ["HSE06 single point with band energies (4 atoms, 100 k-points, bands at 4 k-points): 6 s on 16 vCPUs (AMD EPYC).", "r²SCAN+SOC single point with band energies (4 atoms, 196 k-points, with a search for the band edges over many further k-points): 8 s on 4 vCPUs (AMD EPYC).", "Together these used 2.1 vCPU-minutes.", "Of these, the runs added for a study of the band edges with spin–orbit coupling (methods run: r²SCAN+SOC) used 32 vCPU-seconds.", "A calculation may also rest on runs that weren't added for it."]}}